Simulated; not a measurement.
{"formula": "ZnTe", "space_group": "F-43m", "property": "a dopant's or impurity's charge states, levels and formation energy", "of": {"defect": "B on Zn's site"}, "series": ["Guests on Zn's site in ZnTe (F-43m)", "B on Zn's site in different crystals"], "results": {"r²SCAN+rVV10": {"method": {"name": "r²SCAN+rVV10 supercell at one k-point, searched from several starting structures in PBEsol, corrected for its size, and set against HSE06's band edges, with the energies of the states that are stable or nearly so from a larger supercell of 128 atoms", "program": "VASP 6.6.1 for the supercells and the alignment of the band edges, and our DFT code for the host's permittivities, gap in HSE06 and competing phases, with our own scripts for the search, the relaxations and the size correction", "known_error": "As it's run here, 16 levels of single donors were 0.12 eV from measured ones on average, or 39% of their mean depth. It gave no value for 4 more, which may be the harder ones. The tests of the method as it's run here weren't blind: the calculation, and our rules for which values count, were refined after results on those cases had been seen, though nothing was fitted to them. With earlier builds and no larger supercell, a blind test missed our pass mark on 20 donors, whose depths were 0.15 eV from measured ones on average (75% of the mean depth). Formation energies were checked only for 8 interstitial 3d metals in Si, and were 0.43 eV (16%) from measured ones on average, and mostly too low.", "formation_energies": "They are VASP's, all raised by 0.01 eV, which is our DFT code's difference from it on single points at a charge of +1, each with its own elements. That is because VASP's PAW files here are lighter."}, "values": {"host_band_gap_in_HSE06_eV": 2.32, "stable_charges": [1, -1], "further_charges_may_be_stable": true, "transition_levels": [{"charges": "+1/-1", "above_valence_band_eV": 1.7, "below_conduction_band_eV": 0.62}], "formation_energy_with_fermi_level_at_valence_band_top_eV": {"+1": 0.9, "-1": 4.31, "-2": 6.75, "-3": 9.35}, "formation_energy_with_fermi_level_in_mid_gap_eV": 2.07, "growth_for_these_energies": {"favours_the_defect": "most", "chemical_potentials_from_elements_at_0_K_eV": {"B": 0.0, "Zn": -1.07}, "in_equilibrium_with": ["elemental B", "elemental Te"]}}, "bader_charges": {"method": "Bader's partition of r²SCAN+rVV10's density in our DFT code, on VASP's structures and spins, in units of e. They are usually much smaller than formal charges.", "by_the_cell's_charge": {"+1": {"guest": 0.11, "atom_that_it_replaces": 0.6, "nearest_neighbours": [{"element": "Te", "count": 4, "mean_charge": -0.39, "in_the_perfect_crystal": -0.6}]}, "−1": {"guest": -0.09, "atom_that_it_replaces": 0.6, "nearest_neighbours": [{"element": "Zn", "count": 1, "mean_charge": 0.53, "in_the_perfect_crystal": 0.6}, {"element": "Te", "count": 3, "mean_charge": -0.45, "in_the_perfect_crystal": -0.6}]}}}, "second_code": {"method": "Our DFT code repeated the stable states in r²SCAN+rVV10 as single points on VASP's structures and spins, with its own PAW files and its own energies of the elements. It then searched each for a lower electronic state, with the spin free and the atoms held. The structures, the band edges, any change in a larger supercell and any hydrogen-like estimate are taken from the first calculation, so those aren't checked.", "levels_above_valence_band": {"(+1/−1)": {"VASP_eV": 1.7, "dft_eV": 1.7, "difference_as_percent_of_the_gap": -0.1}}, "formation_energy_from_the_elements_in_mid_gap": {"VASP_eV": 3.12, "dft_eV": 3.13, "difference_as_percent": 0.3}, "search_by_charge": {"+1": "It found no state more than 0.05 eV lower.", "−1": "It found no state more than 0.05 eV lower."}}, "g0w0": {"method": "Our DFT code ran G₀W₀ from r²SCAN, without spin–orbit coupling, on the host's own cell, with a k-mesh of 4×4×4, and on the defect's closed shells, with the supercell's 54 sites and one k-point. A closed shell's quasiparticle gives the level with the atoms held, and our own code corrects that for the cell's size, taking its charge as a point. VASP's energy of the relaxation that follows is added where an electron leaves, and subtracted where one arrives. A level that takes several electrons at once is the mean of its steps. These levels weren't converged in the cell's size or checked against measurements, and a d or f level can depend strongly on the functional from which G₀W₀ starts.", "host's_gap_eV": 2.53, "levels": {"(+1/−1)": {"r²SCAN+rVV10's_level_as_percent_of_HSE06's_gap": 73, "G₀W₀'s_level_above_its_valence_band_eV": 1.9, "as_percent_of_its_gap": 75, "steps": [{"from_charge": 1, "to_charge": 0, "G₀W₀'s_level_with_the_atoms_held_eV": 2.21, "r²SCAN+rVV10's_relaxation_energy_eV": 0.24, "change_in_a_larger_supercell_eV": 0.14}, {"from_charge": -1, "to_charge": 0, "G₀W₀'s_level_with_the_atoms_held_eV": 0.69, "r²SCAN+rVV10's_relaxation_energy_eV": 0.91, "change_in_a_larger_supercell_eV": 0.09}]}}}}, "HSE06": {"method": {"name": "HSE06 supercell at one k-point, with the atoms relaxed from where r²SCAN+rVV10 left them after a search in PBEsol, and corrected for its size, with r²SCAN+rVV10's changes of energy in a larger supercell of 128 atoms", "program": "Our DFT code, after the semilocal runs in VASP 6.6.1, with our own scripts for the search, the relaxations and the size correction", "known_error": "As it's run here, 19 levels of single donors were 0.10 eV from measured ones on average, or 32% of their mean depth. It gave no value for 1 more, which may be the harder ones. The tests of the method as it's run here weren't blind: the calculation, and our rules for which values count, were refined after results on those cases had been seen, though nothing was fitted to them. With an earlier build of VASP, no larger supercell and the atoms held, a blind test missed our pass mark on 20 donors, whose depths were 0.13 eV from measured ones on average (59% of the mean depth)."}, "values": {"host_band_gap_eV": 2.32, "stable_charges": [1, -1], "transition_levels": [{"charges": "+1/-1", "above_valence_band_eV": 1.8, "below_conduction_band_eV": 0.52}]}}, "DD-RSH-CAM": {"method": {"name": "DD-RSH-CAM supercell at one k-point, with the atoms relaxed from where r²SCAN+rVV10 left them after a search in PBEsol, and corrected for its size, with r²SCAN+rVV10's changes of energy in a larger supercell of 128 atoms", "program": "Our DFT code, after the semilocal runs in VASP 6.6.1, with our own scripts for the search, the relaxations and the size correction", "known_error": "As it's run here, 20 levels of single donors were 0.15 eV from measured ones on average, or 50% of their mean depth, and mostly too deep. The tests of the method as it's run here weren't blind: the calculation, and our rules for which values count, were refined after results on those cases had been seen, though nothing was fitted to them. With an earlier build of VASP, no larger supercell and the atoms held, a blind test missed our pass mark on 17 donors, whose depths were 0.19 eV from measured ones on average (79% of the mean depth)."}, "values": {"host_band_gap_eV": 2.81, "stable_charges": [1, -1], "transition_levels": [{"charges": "+1/-1", "above_valence_band_eV": 2.03, "below_conduction_band_eV": 0.78}]}}}, "formation_energy_from_the_elements_in_mid_gap": {"about": "The guest comes from its element at 0 K, and any atom that it replaces returns to its own, so no compound limits their chemical potentials. The Fermi level is in the middle of HSE06's gap, and each method has its own lowest charge there. The elements have r²SCAN's structures and magnetic orders in each method, but for weak moments and moves worth under 0.05 eV, and any change that r²SCAN found in a larger supercell is added in each. Unless it's noted otherwise, the r²SCAN and rev-vdW-DF2 values are VASP's, shifted by our DFT code's difference from it on single points in r²SCAN. The HSE06 value comes from the same code and supercells as its levels, with no dispersion forces. The rev-vdW-DF2 value comes from single points in VASP on r²SCAN's structures and spins, at each charge within 0.5 eV of the lowest in r²SCAN. HSE06's and rev-vdW-DF2's formation energies haven't been checked against measurements.", "r²SCAN+rVV10": {"program": "VASP, shifted towards our DFT code", "charge": 1, "energy_eV": 3.13}, "HSE06": {"program": "our DFT code", "charge": 1, "energy_eV": 3.13, "by_charge_with_fermi_level_at_valence_band_top_eV": {"+1": 1.97, "−1": 5.58}}, "rev-vdW-DF2": {"program": "VASP, shifted towards our DFT code", "charge": 1, "energy_eV": 2.79}, "agreement": {"on_the_sign": "they agree", "spread_eV": 0.34, "spread_as_percent_of_the_mean_size": 11}}, "explaining_quantities": {"about": "These are for the first supercell, and the charges that came out stable, except those whose energy is only an estimate. Each functional relaxes from the last one's structure, and stops once it's predicted to gain under 8 meV more (16 in r²SCAN, after its first step), so distances may be a few hundredths of an Å off its own minimum, or still the last one's. One k-point can split bonds that should be equal, by as much as 6% for a soft centre in a narrow gap, and so a splitting of that size doesn't show a real distortion. A guest's move off its site may be false too. Orbitals are Kohn–Sham ones at the supercell's one k-point, which misses the band edges, and count from that functional's own valence-band top with no correction for the cell's charge, so they aren't transition levels. The nearest atoms needn't all be bonded.", "host_band_edges_on_r²SCAN+rVV10's_structure_with_the_mean_potentials_aligned": {"r²SCAN+rVV10": {"valence_band_top_eV": 0.0, "conduction_band_bottom_eV": 1.84}, "HSE06": {"valence_band_top_eV": -0.28, "conduction_band_bottom_eV": 2.05}}, "host_static_permittivity_in_r²SCAN_principal_values": [10.3, 10.3, 10.3], "r²SCAN+rVV10": {"moments_and_shares": "within VASP's atomic spheres", "nearest_atoms_of_the_replaced_atom_Å": {"Te": [2.63, 2.63, 2.64, 2.64]}, "by_charge": {"+1": {"no_atom_moved_in_this_functional": true, "nearest_atoms_Å": {"Te": [2.35, 2.35, 2.36, 2.36]}, "guest_off_its_site_Å": 0.03, "largest_move_of_a_host_atom_Å": 0.29, "the_cell's_moment_μB": 0, "highest_filled_orbital": {"eV": -0.15, "percent_on_the_guest": 0}, "lowest_empty_orbital": {"eV": 1.69, "percent_on_the_guest": 28}}, "-1": {"nearest_atoms_Å": {"Zn": [2.04], "Te": [2.27, 2.37, 2.38]}, "guest_off_its_site_Å": 1.32, "largest_move_of_a_host_atom_Å": 1.41, "the_cell's_moment_μB": 0, "highest_filled_orbital": {"eV": 0.31, "percent_on_the_guest": 10}, "lowest_empty_orbital": {"eV": 2.22, "percent_on_the_guest": 17}}}}, "HSE06": {"moments_and_shares": "Hirshfeld's and Voronoi's, in our DFT code", "nearest_atoms_of_the_replaced_atom_Å": {"Te": [2.63, 2.63, 2.64, 2.64]}, "by_charge": {"+1": {"nearest_atoms_Å": {"Te": [2.34, 2.34, 2.34, 2.34]}, "guest_off_its_site_Å": 0.02, "largest_move_of_a_host_atom_Å": 0.3, "the_cell's_moment_μB": 0, "highest_filled_orbital": {"eV": -0.18, "percent_on_the_guest": 0}, "lowest_empty_orbital": {"eV": 2.27, "percent_on_the_guest": 18}}, "-1": {"nearest_atoms_Å": {"Zn": [2.05], "Te": [2.26, 2.35, 2.36]}, "guest_off_its_site_Å": 1.3, "largest_move_of_a_host_atom_Å": 1.41, "the_cell's_moment_μB": 0, "highest_filled_orbital": {"eV": 0.35, "percent_on_the_guest": 12}, "lowest_empty_orbital": {"eV": 2.75, "percent_on_the_guest": 14}}}}, "DD-RSH-CAM": {"moments_and_shares": "Hirshfeld's and Voronoi's, in our DFT code", "nearest_atoms_of_the_replaced_atom_Å": {"Te": [2.63, 2.63, 2.64, 2.64]}, "by_charge": {"+1": {"nearest_atoms_Å": {"Te": [2.32, 2.32, 2.33, 2.33]}, "guest_off_its_site_Å": 0.02, "largest_move_of_a_host_atom_Å": 0.32, "the_cell's_moment_μB": 0, "highest_filled_orbital": {"eV": -0.17, "percent_on_the_guest": 0}, "lowest_empty_orbital": {"eV": 2.54, "percent_on_the_guest": 18}}, "-1": {"nearest_atoms_Å": {"Zn": [2.06], "Te": [2.25, 2.33, 2.34]}, "guest_off_its_site_Å": 1.3, "largest_move_of_a_host_atom_Å": 1.38, "the_cell's_moment_μB": 0, "highest_filled_orbital": {"eV": 0.44}, "lowest_empty_orbital": {"eV": 3.08, "percent_on_the_guest": 15}}}}}, "structure": {"host": {"relaxed_in": "r²SCAN+rVV10", "relaxed_by": "our DFT code", "cell": {"a": 6.081}, "sites": [["Zn", "4a", 0, 0, 0], ["Te", "4c", 0.25, 0.25, 0.25]], "starting_structure": "a measured one from the Crystallography Open Database"}, "defect_in_r²SCAN+rVV10": {"supercell_vectors_Å": [[9.122, 0.0, -9.122], [0.0, 9.122, -9.122], [9.122, 9.122, 0.0]], "the_16_nearest_atoms_from_the_guest_by_charge_Å": {"+1": [["Te", 1.37, -1.34, -1.36], ["Te", -1.37, -1.34, 1.37], ["Te", 1.36, 1.38, 1.35], ["Te", -1.35, 1.38, -1.35], ["Zn", -0.03, -2.98, -3.01], ["Zn", -3.01, -2.98, -0.03], ["Zn", 0.04, -2.99, 3.02], ["Zn", 3.02, -2.99, 0.04], ["Zn", -3.01, 0.01, -3.01], ["Zn", 3.02, 0.0, 3.02], ["Zn", 3.02, 0.08, -3.02], ["Zn", -3.02, 0.08, 3.02], ["Zn", 3.02, 3.05, -0.04], ["Zn", -0.03, 3.05, 3.02], ["Zn", -3.02, 3.05, 0.04], ["Zn", 0.04, 3.05, -3.02]], "-1": [["Zn", 1.41, 1.43, -0.33], ["Te", 0.04, 0.08, 2.27], ["Te", 0.64, -2.1, -0.88], ["Te", -2.13, 0.63, -0.85], ["Zn", 2.26, -0.88, -2.59], ["Zn", -0.94, 2.3, -2.55], ["Te", 0.6, 3.8, -1.03], ["Te", 3.78, 0.65, -1.07], ["Te", -2.5, -2.47, 1.94], ["Te", 0.69, 0.75, -4.02], ["Zn", 2.14, -0.83, 3.6], ["Zn", -0.87, 2.2, 3.59], ["Zn", 2.15, -3.79, 0.58], ["Zn", -3.82, 2.19, 0.6], ["Zn", -0.88, -3.78, -2.38], ["Zn", -3.82, -0.85, -2.37]]}}}, "notes": {"on all the methods": ["Charges from +1 to −3 were calculated, in a supercell of 54 atoms whose images lie 12.9 Å apart. There, at one mean-value k-point, away from Γ, VASP relaxed 81 defect structures with PBEsol, and then, with r²SCAN+rVV10, the best at each charge that the defect held. A relaxation stops, often at its first step in the second functional, once it is predicted to gain under 4 meV more in the first or 8 meV in the second (16 after its first step), and that gain is counted. One that runs out of steps may have up to 50 meV left. The size correction (after Kumagai and Oba) uses a static permittivity of 10.3. Of the structures in PBEsol, 52 began from random distortions, at charges of +1, 0, −1, −2 and −3. Where PBEsol left other forms near the best there, the lowest few were relaxed in r²SCAN+rVV10 too. Last, seven in PBEsol began from the best structure of a nearby charge. That stage found no clearly lower state that is counted.", "Only the nearest neighbours are listed, so longer bonds may be left out.", "Every value leaves out spin–orbit coupling, which in r²SCAN+rVV10 narrows the host's gap by 0.27 eV (15%).", "The host was relaxed with its symmetry kept. On a coarser k-mesh that both codes took, VASP's gap with the supercell's PAW files differs from our DFT code's in HSE06 by −0.140 eV (−6.0%), and in DD-RSH-CAM by −0.109 eV (−3.9%). The conduction-band bottom is set by our DFT code's gap, so depths below it from VASP's cells would change by as much against VASP's own.", "DD-RSH-CAM's share of exact exchange comes from the electronic permittivity in r²SCAN, and wasn't made self-consistent. Fitted to the screening in the random-phase approximation on r²SCAN's bands, its inverse range is 1.19 Å⁻¹.", "The search can still miss a lower structure. In 91 settled defects of a random sample, twelve further random starting structures at each charge that they held lowered the least energy at some Fermi level by over 0.1 eV in 11, in r²SCAN's first supercell. The median of those falls was 0.4 eV (17% of the gap), and the largest 1.9 eV. Counting unstable charges too, 27 of 424 states fell by over 0.1 eV. This record's values include no such further random structures.", "To scale any error here, 0.1 eV is 4.3% of this crystal's gap in HSE06. The tests and other runs of ours that the methods' notes cite mostly used earlier builds of the programs."], "on r²SCAN+rVV10": ["Aligned by the mean electrostatic potential, HSE06's valence-band top lies 0.28 eV below r²SCAN+rVV10's, and its conduction-band bottom 0.20 eV above r²SCAN+rVV10's, whose gap is 1.84 eV with the supercell's settings. Unless it is said below, a deep level stays put while those edges move, so its depth changes by that edge's shift.", "With r²SCAN+rVV10, VASP also relaxed the states that are stable or nearly so in a larger supercell, of 128 atoms whose images lie 17.2 Å apart, and corrected them likewise. That changed their energies by −0.11 eV at +1, +0.03 eV at 0, +0.04 eV at 0 with the electron trapped, +0.11 eV at −1 and +0.08 eV at −2. The results include those changes, while the structures and the relaxation that follows a capture are the first cell's. Any other charge takes the change of the nearest one that was repeated without a trapped carrier. Counting from the valence-band top, the first cell alone gave (+1/−1) at 1.59 eV. A still larger cell might move (+1/−1) and the formation energy by up to as much again, either way.", "The level (+1/−1) takes more than one electron at once, but there the charge 0 lies 0.08 eV higher with its electron self-trapped (and its self-interaction taken out), so near that a negative U isn't shown.", "At a charge of +1, it has 4 Te at 2.36 Å, where Zn had 4 Te at 2.63 Å. At a charge of −1, it has 1 Zn at 2.04 Å and 3 Te at 2.27 to 2.38 Å, where Zn had 4 Te at 2.63 Å (of which 1 Te is now 4.02 Å away), and lies 1.3 Å off the site, and one Zn atom has moved 1.4 Å towards the defect's site.", "At a charge of −3 it or the atoms near it can rearrange, but the best such structure that was found misses being stable by 0.39 eV where it comes nearest: it has 1 Zn at 2.09 Å and 3 Te at 2.29 to 2.48 Å, where Zn had 4 Te at 2.63 Å (of which 2 Te are now 3.73 to 4.62 Å away), and lies 2.3 Å off the site, and one Zn atom has moved 1.8 Å towards the defect's site.", "The following capture's numbers are only for information, and aren't settled, since one of its two states is never stable. At a charge of 0 the defect can capture a hole from the valence-band top, which frees 1.78 eV. The atoms then move, by 2.9 amu^½ Å in mass-weighted distance, and give 0.25 eV to phonons, so the emission peaks at 1.53 eV. Of that relaxation, 0.05 eV is the correction for the cell's size, mostly for the ions' polarisation beyond it. The motion and its forces are only those within the cell. By the forces that set off that motion, the phonons' mean energy is 19 meV, and so the Huang–Rhys factor is 13. That makes the band 0.16 eV wide at half its height in the cold, and 0.27 eV at 300 K. The two states' parabolas cross 2.4 eV up, which is the classical barrier to capture without light. Any error in HSE06's gap passes into these energies. This capture is at the level (+1/0), 1.78 eV above the valence-band top and 0.55 eV below the conduction-band bottom. That isn't among the levels above, since the state at a charge of 0 misses being stable by 0.08 eV where it comes nearest. In that state the electron traps itself. 30% of its orbital is on one B, with 37% in all on four Te nearby. The B's 4 bonds to Te, of 2.36 Å, lengthen by between 0.04 and 0.11 Å.", "With the Fermi level at the valence-band top, the formation energy is 2.68 eV at a charge of 0. By these runs that charge is never stable.", "The chemical potentials rest on energies at 0 K in r²SCAN+rVV10, by our DFT code, of the elements, the host and any competing phases, each relaxed within its symmetry and searched for lower magnetic states in small cells. Those phases were picked from lists of known and predicted crystals by earlier calculations and learned potentials' estimates, so one may have been missed. Unmeasured cells that seem to be only the host with a little of the guest weren't counted."], "on HSE06": ["Our DFT code then relaxed the perfect cell and six of the defect's structures in HSE06, on the same lattice but without dispersion forces. The perfect cell's atoms hardly moved. The valence-band top is the perfect cell's highest level, moved by HSE06's step from its k-point to the true top, and the gap of 2.3 eV is HSE06's by our DFT code.", "At each structure's end our DFT code searched for a lower electronic state, with the net spin free. The atoms were held in that search, so it can miss a state that is lower only once they have moved. For the states that count it found none more than 0.03 eV lower.", "With r²SCAN+rVV10, VASP also relaxed the states that are stable or nearly so in a larger supercell, of 128 atoms whose images lie 17.2 Å apart, and corrected them likewise. That changed their energies by −0.11 eV at +1, +0.04 eV at 0, +0.11 eV at −1 and +0.08 eV at −2. HSE06 wasn't run in that cell, and its energies at those charges are given the same changes. A still larger cell might move a level by up to as much again, either way. Any other charge takes the change of the nearest one that was repeated without a trapped carrier. Where its own electron is spread and not trapped, that state takes the change of the one without it.", "As the Fermi level rises through the gap, the defect's charge goes from +1 to −1. (+1/−1) lies 1.80 eV above the valence-band top and 0.52 eV below the conduction-band bottom. It takes more than one electron at once (negative U), and there the charge 0 lies 0.20 eV higher.", "Counting from the valence-band top, the study from r²SCAN+rVV10's energies, in the same gap, has (+1/−1) at 1.70 eV.", "At a charge of +1, it has 4 Te at 2.34 Å, where Zn had 4 Te at 2.63 Å. At a charge of −1, it has 1 Zn at 2.05 Å and 3 Te at 2.26 to 2.36 Å, where Zn had 4 Te at 2.63 Å (of which 1 Te is now 3.96 Å away), and lies 1.3 Å off the site, and one Zn atom has moved 1.4 Å towards the defect's site.", "At a charge of −3 it can rearrange, but the best such structure that was found misses being stable by 0.65 eV where it comes nearest: it has 1 Zn at 2.09 Å and 3 Te at 2.28 to 2.48 Å, where Zn had 4 Te at 2.63 Å (of which 2 Te are now 3.71 to 4.56 Å away), and lies 2.3 Å off the site, and one Zn atom has moved 1.8 Å towards the defect's site.", "The defect's own relaxation in HSE06 gained 0.01 eV at +1, 0.01 eV at 0, 0.02 eV at −1, 0.01 eV at −2 and 0.01 eV at −3.", "The following capture's numbers are only for information, and aren't settled, since one of its two states isn't counted as stable. At a charge of −1 the defect can capture a hole from the valence-band top, which frees 1.60 eV. The atoms then move, by 17.1 amu^½ Å in mass-weighted distance, and give 1.01 eV to phonons, so the emission peaks at 0.59 eV. Of that relaxation, 0.05 eV is the correction for the cell's size, mostly for the ions' polarisation beyond it. The motion and its forces are only those within the cell. Any error in HSE06's gap passes into these energies. So this capture's relaxation probably includes a step from one well to another, which one pair of parabolas doesn't describe, and no phonon energy, Huang–Rhys factor, barrier or width is given. This capture is at the level (0/−1), 1.60 eV above the valence-band top and 0.72 eV below the conduction-band bottom. That isn't among the levels above, since the state at a charge of 0 misses being stable by 0.20 eV where it comes nearest. In that state, with one unpaired electron and 50% of the atoms' spin on one B and two Te, it has 4 Te at 2.37 to 2.45 Å, where Zn had 4 Te at 2.63 Å."], "on DD-RSH-CAM": ["Our DFT code then relaxed the perfect cell and six of the defect's structures in DD-RSH-CAM, on the same lattice but without dispersion forces. The perfect cell's atoms hardly moved. The valence-band top is the perfect cell's highest level, moved by DD-RSH-CAM's step from its k-point to the true top, and the gap of 2.8 eV is DD-RSH-CAM's by our DFT code. DD-RSH-CAM's share of exact exchange falls from 100% at short range to 13% at long range, which is the inverse of the crystal's electronic permittivity, and is half way between at 0.4 Å.", "At each structure's end our DFT code searched for a lower electronic state, with the net spin free. The atoms were held in that search, so it can miss a state that is lower only once they have moved. For the states that count it found none more than 0.03 eV lower.", "With r²SCAN+rVV10, VASP also relaxed the states that are stable or nearly so in a larger supercell, of 128 atoms whose images lie 17.2 Å apart, and corrected them likewise. That changed their energies by −0.11 eV at +1, +0.04 eV at 0, +0.11 eV at −1 and +0.08 eV at −2. DD-RSH-CAM wasn't run in that cell, and its energies at those charges are given the same changes. A still larger cell might move a level by up to as much again, either way. Any other charge takes the change of the nearest one that was repeated without a trapped carrier. Where its own electron is spread and not trapped, that state takes the change of the one without it.", "As the Fermi level rises through the gap, the defect's charge goes from +1 to −1. (+1/−1) lies 2.03 eV above the valence-band top and 0.78 eV below the conduction-band bottom. It takes more than one electron at once (negative U), and there the charge 0 lies 0.15 eV higher.", "Counting from the valence-band top, the study from r²SCAN+rVV10's energies, in HSE06's gap of 2.3 eV, has (+1/−1) at 1.70 eV. That puts (+1/−1) 0.62 eV below HSE06's conduction-band bottom.", "At a charge of +1, it has 4 Te at 2.32 Å, where Zn had 4 Te at 2.63 Å. At a charge of −1, it has 1 Zn at 2.06 Å and 3 Te at 2.25 to 2.34 Å, where Zn had 4 Te at 2.63 Å (of which 1 Te is now 3.95 Å away), and lies 1.3 Å off the site, and one Zn atom has moved 1.4 Å towards the defect's site.", "At a charge of −3 it can rearrange, but the best such structure that was found misses being stable by 0.18 eV where it comes nearest: it has 1 Zn at 2.11 Å and 3 Te at 2.28 to 2.47 Å, where Zn had 4 Te at 2.63 Å (of which 2 Te are now 3.71 to 4.56 Å away), and lies 2.3 Å off the site, and one Zn atom has moved 1.7 Å towards the defect's site.", "The defect's own relaxation in DD-RSH-CAM gained 0.02 eV at +1, 0.03 eV at 0, 0.06 eV at −1, 0.05 eV at −2 and 0.04 eV at −3.", "The following capture's numbers are only for information, and aren't settled, since one of its two states isn't counted as stable. At a charge of −1 the defect can capture a hole from the valence-band top, which frees 1.89 eV. The atoms then move, by 17.5 amu^½ Å in mass-weighted distance, and give 1.09 eV to phonons, so the emission peaks at 0.79 eV. Of that relaxation, 0.05 eV is the correction for the cell's size, mostly for the ions' polarisation beyond it. The motion and its forces are only those within the cell. Any error in DD-RSH-CAM's gap passes into these energies. So this capture's relaxation probably includes a step from one well to another, which one pair of parabolas doesn't describe, and no phonon energy, Huang–Rhys factor, barrier or width is given. This capture is at the level (0/−1), 1.89 eV above the valence-band top and 0.92 eV below the conduction-band bottom. That isn't among the levels above, since the state at a charge of 0 misses being stable by 0.15 eV where it comes nearest. In that state, with one unpaired electron and 50% of the atoms' spin on one B and two Te, it has 4 Te at 2.36 to 2.43 Å, where Zn had 4 Te at 2.63 Å."]}, "run_times": ["HSE06 single point, with a search for lower states, in our DFT code, 2 runs (54 atoms): 175 to 586 s each on 8 vCPUs (AMD EPYC, Intel Xeon).", "HSE06 relaxation, with a search for lower states, in our DFT code, 7 runs (54 atoms): 92 to 1,027 s each on 8 vCPUs (AMD EPYC, Intel Xeon).", "HSE06 band edges of the host in our DFT code (2 atoms): 6 s on 16 vCPUs (AMD EPYC).", "DD-RSH-CAM single point, with a search for lower states, in our DFT code, 2 runs (54 atoms): 237 to 670 s each on 8 vCPUs (AMD EPYC, Intel Xeon).", "DD-RSH-CAM relaxation, with a search for lower states, in our DFT code, 7 runs (54 atoms): 116 to 1,128 s each on 8 vCPUs (AMD EPYC, Intel Xeon).", "DD-RSH-CAM band edges of the host in our DFT code (2 atoms): 7 s on 16 vCPUs (AMD EPYC).", "HSE06 single point of a reference in our DFT code, 2 runs (2 to 12 atoms): 15 to 18 s each on 8 vCPUs (AMD EPYC).", "r²SCAN+rVV10 single point, with a search for lower states, in our DFT code, 3 runs (54 atoms): 39 to 123 s each on 8 vCPUs (AMD EPYC, Intel Xeon).", "r²SCAN+rVV10 single point of a reference in our DFT code, 2 runs (2 to 12 atoms): 3 to 6 s each on 8 vCPUs (AMD EPYC).", "G₀W₀ of the host in our DFT code (2 atoms): 7 s on 16 vCPUs (AMD EPYC).", "G₀W₀ of a doped supercell in our DFT code, 2 runs (54 atoms): 93 to 95 s each on 16 vCPUs (AMD EPYC)."]}